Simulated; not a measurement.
{"formula": "Y2PdAgGa4", "space_group": "Amm2", "property": "relaxed structure and formation energy", "method": {"name": "r²SCAN", "program": "dft", "known_error": "On alloys and other crystals with few anions or none in our tests, it missed measured formation enthalpies by 0.05 eV per atom and volumes by 1.5% on average. Its competing phases and elements may have used any of our builds. Put on one zero, their energies agreed within 0.13 meV per atom in nine of ten, but about one magnetic run in fifty ended in another state."}, "notes": ["A learned potential took the relaxation's first steps, and DFT finished it. No distortion of lower symmetry was looked for, except any that an order of spins or orbitals brings, so the crystal may be unstable against one.", "The hull is built from a list of measured and predicted phases of these elements, in the same method. Most of those were relaxed by a learned potential and then loosely by DFT, which in a few left the potential's cell as it was.", "In our tests the cohesive energies of 22 transition metals missed by 0.4 eV per atom on average, and a compound carries its elements' errors in proportion.", "The states at the Fermi level are averaged over about 0.1 eV.", "A label such as Y1 counts that element's sites, in the structure's order.", "The formation energy is relative to hcp Y (ferromagnetic in r²SCAN, unlike the real metal; the moments lower that metal by about 40 meV per Y atom), fcc Pd (ferromagnetic in r²SCAN, unlike the real metal; the moments lower that metal by about 10 meV per Pd atom), fcc Ag and α-Ga.", "Our list of phases has no other structure of this formula, so none was compared."], "structure": {"cell": {"a": 6.561, "b": 4.476, "c": 10.208}, "sites": [["Y", "2a", 0, 0, 0], ["Y", "2b", 0.5, 0, 0.1826], ["Pd", "2a", 0, 0, 0.2911], ["Ag", "2b", 0.5, 0, 0.889], ["Ga", "4c", 0.193, 0, 0.7123], ["Ga", "4c", 0.2999, 0, 0.4677]], "relaxed_in": "r²SCAN", "before_relaxation": {"source": "a calculated one from the Open Quantum Materials Database", "space_group": "Amm2", "cell": {"a": 6.605, "b": 4.495, "c": 10.278}, "sites": [["Y", "2a", 0, 0, 0], ["Y", "2b", 0.5, 0, 0.1782], ["Pd", "2a", 0, 0, 0.2889], ["Ag", "2b", 0.5, 0, 0.8866], ["Ga", "4c", 0.1941, 0, 0.7109], ["Ga", "4c", 0.2986, 0, 0.4637]]}}, "values": {"formation_energy_eV_per_atom": -0.687, "energy_above_hull_meV_per_atom": 31, "cohesive_energy_eV_per_atom": 4.01, "band_gap_eV": 0.0, "states_at_fermi_level_per_eV_per_atom": 0.26, "unenhanced_sommerfeld_coefficient_mJ_per_K2_per_mol_of_atoms": 0.6, "density_g_per_cm3": 7.43, "volume_Å3_per_atom": 18.74, "magnetic_order": "none", "dimensions_of_bonding": 3, "is_polar": true, "nearest_neighbours_Å": {"Ga–Ga": 2.53, "Pd–Ga": 2.67, "Ag–Ga": 2.7, "Y–Pd": 2.97, "Y–Ag": 3.0}, "neighbours": {"Y1": "3 Pd (1 at 2.97 and 2 at 3.09 Å), 10 Ga (4 at 3.00, 2 at 3.20 and 4 at 3.36 Å) and 2 Ag at 3.47 Å", "Y2": "3 Ag (1 at 3.00 and 2 at 3.07 Å), 10 Ga (4 at 3.03, 2 at 3.19 and 4 at 3.40 Å) and 2 Pd at 3.46 Å", "Pd": "6 Ga (2 at 2.67 and 4 at 2.69 Å) and 5 Y (1 at 2.97, 2 at 3.09 and 2 at 3.46 Å)", "Ag": "6 Ga (2 at 2.70 and 4 at 2.72 Å) and 5 Y (1 at 3.00, 2 at 3.07 and 2 at 3.47 Å)", "Ga1": "2 Ga at 2.53 and 2.59 Å, 2 Pd at 2.69 Å, 1 Ag at 2.70 Å and 5 Y (2 at 3.03, 1 at 3.20 and 2 at 3.36 Å)", "Ga2": "2 Ga at 2.59 and 2.63 Å, 1 Pd at 2.67 Å, 2 Ag at 2.72 Å and 5 Y (2 at 3.00, 1 at 3.19 and 2 at 3.40 Å)"}, "shortest_distances_of_other_pairs_Å": {"Y–Y": 3.77}, "lowest_mixture_of_other_formulas": [{"formula": "YPdGa2", "space_group": "Cmcm", "share_of_atoms": 0.5, "formation_energy_eV_per_atom": -0.857, "structure_is_from": "the Materials Project"}, {"formula": "YGa2", "space_group": "P6/mmm", "share_of_atoms": 0.375, "formation_energy_eV_per_atom": -0.773, "structure_is_from": "the Materials Project"}, {"formula": "Ag", "share_of_atoms": 0.125}], "energy_above_that_mixture_meV_per_atom": 31}, "notes_on_the_results": {"notes": ["No lower state came from starting with parallel spins."]}, "run_times": {"relaxation_and_ground_state": ["The learned potential PET-MAD, first guess at the structure, which DFT may not use (8 atoms): 16 s on 4 vCPUs (AMD EPYC).", "r²SCAN single point, 5 runs (8 atoms): from 12 s (240 k-points, light settings) to 34 s (600 k-points) on 4 vCPUs (AMD EPYC), summing to 1.9 min.", "r²SCAN relaxation (8 atoms, 240 k-points, 5 steps): 12 s on 16 vCPUs (AMD EPYC).", "r²SCAN single point with band energies (8 atoms, 288 k-points, bands at 262 k-points): 15 s on 16 vCPUs (AMD EPYC).", "Together these used 16 vCPU-minutes."]}}